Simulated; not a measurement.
{"formula": "SrLaFeRuO6", "space_group": "Pc", "property": "magnetic ground state among collinear orders", "method": {"name": "r²SCAN+U (U = 2.5 eV on Fe)", "program": "dft", "known_error": "On oxides and halides with a U in our tests, it told rightly whether a magnet has a net moment or is an antiferromagnet in 158 of 184, missed measured ordered moments by 0.3 μB on average, and gave an order to 10 of 11 that really have none. Its competing phases and elements may have used one too. Put on one zero, their energies agreed within 0.13 meV per atom in nine of ten, but about one magnetic run in fifty ended in another state."}, "notes": ["The moments are spins alone, and a site's is that within a sphere whose radius is about 0.4 of its atom's shortest bond. That holds only a third to three quarters of a 4d or 5d ion's spin.", "A label such as O1 counts that element's sites, in the structure's order."], "caution": "Some of these results are doubtful; see the notes after them.", "values": {"magnetic_order": "antiferromagnetic", "kind_of_order_is_decided_in_this_method": true, "net_moment_μB_per_formula_unit": 0.0, "site_moments_μB": {"Fe": [3.89, -3.89], "Ru": [1.14, -1.14], "O1": [0.14, -0.14], "O2": [0.05, -0.05], "O3": [0.19, -0.19], "O4": [0.06, -0.06], "O5": [0.14, -0.14], "O6": [0.14, -0.14]}, "list_of_orders": [{"order": "parallel spins", "energy_meV_per_magnetic_atom": 0}, {"order": "the ground state's order (spins opposed in half of the Fe–Ru pairs at 3.93 Å and none at 3.95 Å)", "energy_meV_per_magnetic_atom": 14.5}, {"order": "spins opposed in 1/8 of the Fe–Ru pairs at 3.93 Å and 1/4 at 3.95 Å", "energy_meV_per_magnetic_atom": 15.6}, {"order": "spins opposed in half of the Fe–Ru pairs at 3.93 Å and half at 3.95 Å", "energy_meV_per_magnetic_atom": 22}, {"order": "Fe opposed to Ru (spins opposed in all of the Fe–Ru pairs at 3.93 Å and all at 3.95 Å)", "energy_meV_per_magnetic_atom": 43}]}, "structure": {"cell": {"a": 5.558, "b": 5.549, "c": 9.713, "beta": 125.36}, "sites": [["Sr", "2a", 0, 0.2252, 0], ["La", "2a", 0.4952, 0.2844, 0.5031], ["Fe", "2a", 0.7474, 0.244, 0.2502], ["Ru", "2a", 0.2458, 0.2495, 0.7506], ["O", "2a", 0.001, 0.4752, 0.7826], ["O", "2a", 0.0768, 0.0311, 0.2863], ["O", "2a", 0.4352, 0.477, 0.2214], ["O", "2a", 0.4986, 0.0376, 0.7125], ["O", "2a", 0.5541, 0.262, 1.002], ["O", "2a", 0.927, 0.2425, 0.4993]], "relaxed_in": "r²SCAN+U (U = 2.5 eV on Fe)", "starting_structure": "a calculated one from the Materials Project"}, "ground_state": {"method": "r²SCAN+U", "program": "dft", "energy_above_hull_meV_per_atom": 8}, "notes_on_the_results": {"notes": ["By their coarse meshes of k-points, the list's energies can be several meV off.", "Spins are opposed in all of the Fe–Ru pairs at 3.89 Å and in all at 3.91 Å. The spins form (010) layers 2.8 Å apart, two up and two down. The pairs that O bridges at over 140° are Fe–O–Ru at 3.89 Å (156°) and 3.91 Å (156°), all opposed; and Fe–O–Ru at 3.96 Å (158 to 162°), all parallel.", "This is the lowest state found from 19 collinear starts. The list's distances and energies, per Fe or Ru atom, are from rougher runs with fewer k-points, on the structure relaxed from parallel spins. With the two compared states relaxed and with the full k-points, this state lies 8.4 meV per Fe or Ru atom below parallel spins. The list leaves out further states, from +26 up. In the list, the states at 0 and +15.6 are metals.", "This order ends lower than in the list, after a relaxation that shifts atoms by up to 0.05 Å.", "The electrons with a U may settle in several states, and this is the lowest that a search found in this cell.", "The crystal has moments on Ru, which has no U, and in our tests on such compounds the gap in r²SCAN+U was typically a third of HSE06's.", "The ground state leaves out spin–orbit coupling, which is strong on Ru, and can change or remove the moments, and with them the order and any gap."]}}